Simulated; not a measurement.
{"formula": "Ag2Cl6F", "space_group": "C2/c", "property": "electric field gradients and quadrupole couplings", "method": {"name": "r²SCAN+rVV10", "program": "dft", "known_error": "In our tests on 74 crystals, 83 quadrupole couplings of various elements lay typically 10% from the measured ones, and within 25% four times in five, though small ones can be far off."}, "notes": ["The gradients are for atoms at rest. Vzz is the tensor's principal value of largest size. A coupling is the size of eQVzz/h, for the isotope's tabulated quadrupole moment Q (Stone, IAEA, INDC(NDS)-0833, 2021). A site's number counts its element's sites in the structure's order."], "caution": "Some of these results are doubtful; see the notes after them.", "structure": {"cell": {"a": 12.103, "b": 10.284, "c": 7.373, "beta": 103.46}, "sites": [["Ag", "8f", 0.1674, 0.1581, 0.3144], ["Cl", "8f", 0.0825, 0.4983, 0.8193], ["Cl", "8f", 0.1533, 0.2327, 0.6161], ["Cl", "8f", 0.1782, 0.0927, 0.017], ["F", "4e", 0, 0.1033, 0.25]], "relaxed_in": "r²SCAN+rVV10", "starting_structure": "a calculated one from the Alexandria database"}, "values": {"sites": {"Ag": {"Vzz_1e21_V_per_m2": -5.72, "asymmetry": 0.54}, "Cl1": {"Vzz_1e21_V_per_m2": 53.1, "asymmetry": 0.04, "Vzz_axis": "towards a neighbouring Cl", "isotope": "35Cl", "quadrupole_coupling_size_MHz": 105, "highest_NQR_line_MHz": 52.4}, "Cl2": {"Vzz_1e21_V_per_m2": -20.6, "asymmetry": 0.27, "Vzz_axis": "at 87° to its shortest bond (to Ag)", "isotope": "35Cl", "quadrupole_coupling_size_MHz": 40.7, "highest_NQR_line_MHz": 20.6}, "Cl3": {"Vzz_1e21_V_per_m2": 25.3, "asymmetry": 0.19, "Vzz_axis": "towards a neighbouring Ag", "isotope": "35Cl", "quadrupole_coupling_size_MHz": 50.0, "highest_NQR_line_MHz": 25.1}, "F": {"Vzz_1e21_V_per_m2": 22.9, "asymmetry": 0.21}}}, "ground_state": {"method": "r²SCAN+rVV10", "program": "dft", "energy_above_hull_meV_per_atom": 106, "magnetic_order": "none"}, "notes_on_the_results": {"notes": ["By Löwdin's projections, Cl1's p orbital along the axis of Vzz holds 1.09 electrons, and the two across it 1.97 each on average; Cl2's p orbital along the axis of Vzz holds 1.98 electrons, and the two across it 1.67 each on average; Cl3's p orbital along the axis of Vzz holds 1.55 electrons, and the two across it 1.93 each on average. These counts move charge from anions to cations, so they compare only between sites with like neighbours, and to about 0.03 electron. In our tests such counts followed large changes of a gradient, but not always those of about 10%.", "At Ag and F, a coarser mesh of k-points may change the gradient by up to a quarter, or by 0.04 × 10²¹ V/m² where it is small.", "The remaining notes are on the crystal's structure and ground state.", "The crystal's relaxation moved far from the starting structure.", "By the formula's charges, there are holes on its Ag or its anions, which r²SCAN+rVV10 may spread too far. So the real crystal may have moments or a gap, as most other salts with such holes do in our calculations."]}, "run_times": {"this_property": ["r²SCAN+rVV10 single point with electric field gradients, 2 runs (18 atoms): 37 s (245 k-points) and 65 s (448 k-points) on 16 vCPUs (Intel Xeon).", "r²SCAN+rVV10 single point (18 atoms, 245 k-points): 47 s on 16 vCPUs (Intel Xeon).", "Together these used 40 vCPU-minutes."]}}